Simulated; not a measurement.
{"formula": "BaMgAsF", "space_group": "P4/nmm", "property": "spin–orbit splittings at the band edges", "method": {"name": "r²SCAN with spin–orbit coupling", "program": "dft", "known_error": "In our tests on 11 semiconductors with no atom heavier than tellurium, r²SCAN's split-off energies were typically 5% under the measured ones (in Carrier and Wei, arXiv:cond-mat/0403409), while its gaps are usually too narrow, and its spin splittings have had only one test against measurement (Sakano et al., arXiv:1205.3005)."}, "notes": ["The bands, and so the gap, were made self-consistent with spin–orbit coupling, with no atom moved.", "The crystal has an inversion, which with time reversal keeps every level twofold, so no band's spins are split.", "The remaining notes are on the crystal's structure and ground state.", "The gap in r²SCAN is typically 20 to 30% too narrow, by our tests."], "caution": "Some of these results are doubtful; see the notes after them.", "structure": {"origin_choice": 2, "cell": {"a": 4.397, "c": 9.608}, "sites": [["Ba", "2c", 0.25, 0.25, 0.346], ["Mg", "2a", 0.75, 0.25, 0], ["As", "2c", 0.25, 0.25, 0.8401], ["F", "2b", 0.75, 0.25, 0.5]], "relaxed_in": "r²SCAN", "starting_structure": "a calculated one, made by putting other elements into a structure from the Materials Project or the Crystallography Open Database and relaxing it with the learned potential PET-OMat"}, "values": {"r²SCAN_gap_without_the_coupling_eV": 1.96, "r²SCAN_gap_with_the_coupling_eV": 1.86, "valence_top_at": "Γ", "conduction_bottom_at": "Γ", "valence_spin_splitting_meV": 0, "valence_spin_splitting_coefficient_α_eV_Å": 0, "conduction_spin_splitting_meV": 0, "conduction_spin_splitting_coefficient_α_eV_Å": 0}, "ground_state": {"method": "r²SCAN", "program": "dft", "energy_above_hull_meV_per_atom": 0, "magnetic_order": "none"}, "notes_on_the_results": {"notes": ["Without the coupling, the valence edge at Γ has three levels within 448 meV. With it, the second pair of levels there lies 153 meV lower than the first, and the third 582 meV lower. The closest fit to one threefold level has a split-off energy of 277 meV. That doesn't count as a value, since levels so far apart may be unrelated, and fit by chance.", "Without the coupling, the conduction edge isn't a threefold level that lies clear of the other bands, so it gets no split-off energy."]}, "run_times": {"this_property": ["r²SCAN+SOC single point with band energies (8 atoms, 64 k-points, with a search for the band edges over many further k-points): 10 s on 16 vCPUs (AMD EPYC)."]}}